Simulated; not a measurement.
{"material": "amorphous Sc₀.₉Ta₀.₁O₁.₆ on GaN", "family": "amorphous insulators on GaN and silicon carbide", "design": {"channel": "GaN", "host": "Sc", "guest": "Ta", "share": 0.1, "nitrogen": 0}, "what": "band alignment of amorphous Sc₀.₉Ta₀.₁O₁.₆ on GaN(0001)", "method": "The line-up is the mean of 8 stacks in r²SCAN, and the insulator's edges are the median of 6 vibrating cells in dielectric-dependent PBE0. All were quenched with the learned potential PET-MAD. The channel's edges are HSE06's, with spin–orbit coupling. The code is our DFT code, but for the channel's lattice and spin–orbit shift and the permittivity, which are VASP's. The interfaces are abrupt, with no interlayer. A stack has a gap if r²SCAN gives it over 0.3 eV at its one k-point. The others are averaged in, and the barriers are unsound if they are the majority. VASP is version 6.6.1, in our patched build r9 for the channel, and our patched build r10 for the permittivity. Stacks and cells of the glass are tested by their structures, with limits of our own, and those that fail are left out of the means. A stack fails if no chain of bonds leads through its insulator, if it holds a molecule of N₂, or if it partly crystallised. A cell of the glass fails for either of the last two reasons, and also counts as partly crystallised if neighbouring cations' bond-order vectors q₆ overlap by over 0.5 on average. One with a bond between two anions is also run in r²SCAN on 2×2×2 k-points, and fails unless it has a gap of at least 0.5 eV there. Any that fail several tests are counted under only one. The method's own check against measurements was made without these tests. In 3 of the 6 cells of the glass that count, the conduction edge passes over a different number of empty levels in the snapshot than at rest, so its shift with the vibrations is partly a change of level. PET-MAD gives forces in two ways, as the gradient of its energy and by a quicker direct prediction, which needn't agree with it. The glass alone was quenched with the gradient. The stacks, and the glasses in the method's own check against measurements, were quenched with the direct forces. On average, the middles of the stacks' films are 85% as dense as the glass. The optical permittivity is from r²SCAN in VASP.", "check_against_measurements": {"summary": "Barriers for holes were compared with 18 photoemission values from three groups, mostly of simple oxides on GaN. A change of insulator within one group's values was 0.63 eV off, against 1.03 eV for predicting no change, but among the metal oxides alone it was hardly better than predicting no change. Barriers for electrons failed the same check (1.6 eV off, no better than no change), and oxynitrides, the interface's own dipole and the other properties are unchecked.", "properties": {"barrier for holes": {"bar": "missed, with an error in a change of 0.63 eV, where 0.5 was allowed and predicting no change gives 1.03", "least_change_taken_as_resolved": "0.65 eV"}}, "failed": {"barrier for electrons": "an error in a change of 1.63 eV, against a bar of 0.50 and 1.60 for predicting no change"}}, "known_limit": "Against 12 measured cases on GaN and SiC, ten of this method's conduction edges were within about 0.8 eV, as often high as low. MgO's was about 3 eV too low, and that of an oxide of Al and Ti 1.5 eV too high. So a change in the barrier for electrons between insulators was no better than predicting none.", "caveats": ["By our own rule, a cell is partly crystallised if its cations' strongest Bragg peak is over half a perfect crystal's. Glassy ones have 0.15 to 0.4 of it, and some lie between.", "The hybrid's gaps of these glasses can miss those of real films by about 2 eV either way. Silica's is 9.9 eV against a measured 8.9 (Afanas'ev and Stesmans, 2000), and MgO's barriers on GaN are 2.3 eV for holes and 0.1 for electrons, against a measured 1.2 and 2.8 (Supardan and colleagues, 2019)."], "percent_of_stacks_with_a_gap": 100.0, "channel_gap_ev": 3.154, "values": {"electron_barrier_ev": 1.527, "hole_barrier_ev": 0.961, "insulator_gap_ev": 5.642, "density_g_cm3": 4.354, "optical_permittivity": 4.284}, "standard_errors_of_sampling": {"electron_barrier_ev": 0.092, "hole_barrier_ev": 0.086, "insulator_gap_ev": 0.087, "density_g_cm3": 0.026, "optical_permittivity": 0.033}, "tests_of_the_structures": {"stacks": {"calculated": 10, "passed": 8, "partly_crystallised": 2}, "cells_of_the_glass": {"calculated": 6, "passed": 6}}, "definitions": "The barrier for holes is the channel's valence edge less the insulator's, and that for electrons is the insulator's conduction edge less the channel's. By our own rule, the glass's valence edge passes over one filled level for every 20 anions, which in oxides usually puts it 0.2 to 0.7 eV under the highest, and with nitrogen can put it further. Its conduction edge passes over up to as many empty levels that are spread over fewer than ten atoms.", "run_times": ["r²SCAN and HSE06 on the channel's crystal in our DFT code (4 atoms): 11 s on 16 vCPUs (Intel Xeon).", "melt and quench of the insulator on the channel with PET-MAD, 10 runs (286 atoms): 874 to 1,644 s each on 16 vCPUs (AMD EPYC, Intel Xeon).", "r²SCAN relaxation of the stack in our DFT code, 10 runs (376 atoms): 306 to 692 s each on 16 vCPUs (AMD EPYC, Intel Xeon).", "melt, quench and vibrations of the glass with PET-MAD, on its energy's gradient, 6 runs (104 atoms): 2,960 to 3,583 s each on 4 vCPUs (AMD EPYC).", "r²SCAN relaxation of the glass in our DFT code, 6 runs (104 atoms): 109 to 654 s each on 16 vCPUs (AMD EPYC, Intel Xeon).", "levels of the glass in our DFT code, once with HSE06 and twice with dielectric-dependent PBE0, 6 runs (104 atoms): 210 to 414 s each on 16 vCPUs (AMD EPYC)."]}